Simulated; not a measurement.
{"formula": "PbHSe", "space_group": "P2_1/c", "property": "Bader charges", "method": {"name": "r²SCAN+rVV10, with Bader's analysis of the density", "program": "our DFT code", "known_error": "In our tests on over 100 crystals, our DFT code's and VASP's mean charges of an element differed by 0.01 e in the median, and by about 0.3 e at most, in perchlorates, where our DFT code's match a calculation with all the electrons."}, "notes": ["A Bader charge is not an oxidation state: in a salt it's usually smaller, and in an alloy it also counts how the atoms share the space.", "Our own script averages the atoms' charges, and gives any maximum of the density on a bond between two like atoms of a non-metal or metalloid to those atoms.", "The values leave out spin–orbit coupling.", "The remaining notes are on the crystal's structure and ground state.", "Without spin–orbit coupling, the gap in r²SCAN+rVV10 of a compound of Pb, Bi or Po can be far wider than the real one, as it is in PbTe and Bi₂Te₃.", "With spin–orbit coupling a gap in r²SCAN+rVV10 is usually too narrow, so it needn't be nearer the real one than the gap without."], "values": {"mean_charges_e": {"Pb": 0.93, "H": -0.01, "Se": -0.92}, "mean_basin_volumes_Å3": {"Pb": 29.0, "H": 9.2, "Se": 34.8}}, "structure": {"cell": {"a": 8.574, "b": 4.354, "c": 8.711, "beta": 90.17}, "sites": [["Pb", "4e", 0.1662, 0.2488, 0.3748], ["H", "4e", 0.4685, 0.5422, 0.5211], ["Se", "4e", 0.1598, 0.7495, 0.1251]], "relaxed_in": "r²SCAN+rVV10", "starting_structure": "a calculated one from the Alexandria database"}, "ground_state": {"method": "r²SCAN+rVV10", "program": "our DFT code", "energy_above_hull_meV_per_atom": 85, "magnetic_order": "none"}, "notes_on_the_results": {"notes": ["The basins leave out 10% of the cell, where the density is under 0.001 electrons per bohr³."]}, "run_times": {"this_property": ["Our DFT code, r²SCAN+rVV10 single point with Bader charges (12 atoms, 108 k-points): 5 s on 16 vCPUs (AMD EPYC)."]}}